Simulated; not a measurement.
{"formula": "Mg2MnO2(BO3)", "space_group": "Pbam", "property": "infrared spectrum", "method": {"name": "r²SCAN+U (U = 1.7 eV on Mn), from the harmonic vibrations at Γ and the Born charges, with those charges from Berry phases, and with the electronic permittivity in HSE06", "program": "dft", "known_error": "In our tests of r²SCAN on 200 measured infrared and Raman lines of 41 crystals, half of the frequencies were within 1.6% and nine in ten within 7%, soft ones worst, but no intensity was compared with a measurement; none of those tests was on a magnet."}, "notes": ["In our tests HSE06's electronic permittivity was 5% below the measured one in MnO, and 7 to 25% below PBEsol+U's in four oxides.", "By symmetry, the optical modes are 16Ag + 16B1g + 8B2g + 8B3g, seen in Raman spectra alone; 9B1u + 19B2u + 19B3u, seen in infrared spectra alone; and 10Au, seen in neither.", "Only a few kinds of bond are examined in naming a mode's motion, so it may also stretch others.", "The lines are at their harmonic, transverse frequencies. Stability away from Γ wasn't calculated. Intensities are areas, averaged over directions and for a mole of the formula as it's written. A relative one has the largest as 100, and is null where symmetry forbids the line. Brackets give the direction of the field that is absorbed. Only the main shares of the kinetic energy are given.", "The remaining notes are on the crystal's structure and ground state.", "In our tests on oxides, the gap in r²SCAN with a U missed measured ones by 0.5 eV on average, and was about as often too wide as too narrow.", "r²SCAN+U can choose the wrong magnetic order, or give one to a crystal that really has none."], "caution": "Some of these results are doubtful; see the notes after them.", "structure": {"cell": {"a": 9.148, "b": 12.634, "c": 2.953}, "sites": [["Mg", "2a", 0, 0, 0], ["Mg", "2d", 0, 0.5, 0.5], ["Mg", "4g", 0.006, 0.2798, 0], ["Mn", "4h", 0.2424, 0.115, 0.5], ["B", "4h", 0.2198, 0.8598, 0.5], ["O", "4g", 0.1136, 0.1422, 0], ["O", "4g", 0.1184, 0.5787, 0], ["O", "4h", 0.1286, 0.3579, 0.5], ["O", "4h", 0.1411, 0.7662, 0.5], ["O", "4h", 0.1442, 0.954, 0.5]], "relaxed_in": "r²SCAN+U (U = 1.7 eV on Mn)", "starting_structure": "a guess, made by putting other elements into another crystal's structure, and relaxing or resizing it with learned potentials"}, "values": {"infrared_active_lines": 47, "strongest_line_cm-1": 1262, "its_intensity_km_per_mol": 1261, "total_intensity_km_per_mol": 6780, "highest_polar_longitudinal_frequency_cm-1": 1371, "lines": [{"frequency_cm-1": 74, "symmetry": "Au", "relative_intensity": null, "raman_active": false, "kinetic_energy": "O 48%, Mg 39%"}, {"frequency_cm-1": 86, "symmetry": "Au", "relative_intensity": null, "raman_active": false, "kinetic_energy": "O 48%, Mn 28%, Mg 22%"}, {"frequency_cm-1": 99, "symmetry": "B2g", "relative_intensity": null, "raman_active": true, "kinetic_energy": "Mn 40%, O 39%, Mg 18%"}, {"frequency_cm-1": 129, "symmetry": "B1u (∥ c)", "relative_intensity": 0, "raman_active": false, "kinetic_energy": "O 53%, Mg 40%"}, {"frequency_cm-1": 136, "symmetry": "B3g", "relative_intensity": null, "raman_active": true, "kinetic_energy": "Mn 62%, O 33%"}, {"frequency_cm-1": 139, "symmetry": "B2u (∥ b)", "relative_intensity": 0, "raman_active": false, "kinetic_energy": "Mn 43%, O 33%, Mg 22%"}, {"frequency_cm-1": 142, "symmetry": "B3g", "relative_intensity": null, "raman_active": true, "kinetic_energy": "O 51%, Mg 37%"}, {"frequency_cm-1": 151, "symmetry": "Ag", "relative_intensity": null, "raman_active": true, "kinetic_energy": "O 38%, Mn 32%, Mg 24%"}, {"frequency_cm-1": 158, "symmetry": "B3u (∥ a)", "relative_intensity": 0, "raman_active": false, "kinetic_energy": "Mn 57%, Mg 27%, O 16%"}, {"frequency_cm-1": 164, "symmetry": "B2u (∥ b)", "relative_intensity": 0, "raman_active": false, "kinetic_energy": "Mg 44%, Mn 33%, O 21%"}, {"frequency_cm-1": 170, "symmetry": "B2g", "relative_intensity": null, "raman_active": true, "kinetic_energy": "O 39%, Mn 32%, Mg 23%"}, {"frequency_cm-1": 170, "symmetry": "Ag", "relative_intensity": null, "raman_active": true, "kinetic_energy": "Mn 67%, O 27%"}, {"frequency_cm-1": 185, "symmetry": "B1g", "relative_intensity": null, "raman_active": true, "kinetic_energy": "Mn 76%"}, {"frequency_cm-1": 188, "symmetry": "Au", "relative_intensity": null, "raman_active": false, "kinetic_energy": "O 36%, Mn 34%, Mg 26%"}, {"frequency_cm-1": 189, "symmetry": "B1u (∥ c)", "relative_intensity": 2, "raman_active": false, "kinetic_energy": "Mn 38%, O 35%, Mg 23%"}, {"frequency_cm-1": 201, "symmetry": "B3u (∥ a)", "relative_intensity": 0, "raman_active": false, "kinetic_energy": "Mg 54%, O 34%"}, {"frequency_cm-1": 205, "symmetry": "B1u (∥ c)", "relative_intensity": 1, "raman_active": false, "kinetic_energy": "Mg 61%, O 36%"}, {"frequency_cm-1": 220, "symmetry": "Au", "relative_intensity": null, "raman_active": false, "kinetic_energy": "Mg 64%, O 33%"}, {"frequency_cm-1": 227, "symmetry": "B2u (∥ b)", "relative_intensity": 0, "raman_active": false, "kinetic_energy": "Mg 50%, O 35%"}, {"frequency_cm-1": 231, "symmetry": "B3u (∥ a)", "relative_intensity": 0, "raman_active": false, "kinetic_energy": "O 35%, Mg 32%, Mn 27%"}, {"frequency_cm-1": 233, "symmetry": "Ag", "relative_intensity": null, "raman_active": true, "kinetic_energy": "Mg 37%, O 36%, Mn 20%"}, {"frequency_cm-1": 237, "symmetry": "B1g", "relative_intensity": null, "raman_active": true, "kinetic_energy": "Mn 69%, O 31%"}, {"frequency_cm-1": 239, "symmetry": "B1g", "relative_intensity": null, "raman_active": true, "kinetic_energy": "O 55%, Mg 35%"}, {"frequency_cm-1": 250, "symmetry": "B3g", "relative_intensity": null, "raman_active": true, "kinetic_energy": "O 79%, B 20%", "motion": "shifts BO₃ groups"}, {"frequency_cm-1": 259, "symmetry": "B3u (∥ a)", "relative_intensity": 1, "raman_active": false, "kinetic_energy": "O 38%, Mg 36%"}, {"frequency_cm-1": 261, "symmetry": "Au", "relative_intensity": null, "raman_active": false, "kinetic_energy": "O 78%"}, {"frequency_cm-1": 275, "symmetry": "B2g", "relative_intensity": null, "raman_active": true, "kinetic_energy": "O 94%"}, {"frequency_cm-1": 276, "symmetry": "B2g", "relative_intensity": null, "raman_active": true, "kinetic_energy": "O 99%", "motion": "turns BO₃ groups"}, {"frequency_cm-1": 281, "symmetry": "B1u (∥ c)", "relative_intensity": 0, "raman_active": false, "kinetic_energy": "O 95%", "motion": "turns BO₃ groups"}, {"frequency_cm-1": 282, "symmetry": "B3g", "relative_intensity": null, "raman_active": true, "kinetic_energy": "O 98%", "motion": "turns BO₃ groups"}, {"frequency_cm-1": 284, "symmetry": "B3u (∥ a)", "relative_intensity": 0, "raman_active": false, "kinetic_energy": "Mg 62%, O 35%", "motion": "stretches Mg–O"}, {"frequency_cm-1": 289, "symmetry": "B2g", "relative_intensity": null, "raman_active": true, "kinetic_energy": "O 87%", "motion": "stretches Mn–O and Mg–O"}, {"frequency_cm-1": 298, "symmetry": "B3g", "relative_intensity": null, "raman_active": true, "kinetic_energy": "O 83%", "motion": "stretches Mn–O and Mg–O"}, {"frequency_cm-1": 302, "symmetry": "Ag", "relative_intensity": null, "raman_active": true, "kinetic_energy": "O 68%, Mn 21%", "motion": "shifts BO₃ groups"}, {"frequency_cm-1": 309, "symmetry": "B2u (∥ b)", "relative_intensity": 10, "raman_active": false, "kinetic_energy": "O 54%, Mn 31%", "motion": "stretches Mn–O"}, {"frequency_cm-1": 316, "symmetry": "B2u (∥ b)", "relative_intensity": 8, "raman_active": false, "kinetic_energy": "O 55%, Mg 39%", "motion": "stretches Mg–O"}, {"frequency_cm-1": 317, "symmetry": "Ag", "relative_intensity": null, "raman_active": true, "kinetic_energy": "O 65%, Mn 23%", "motion": "stretches Mn–O"}, {"frequency_cm-1": 322, "symmetry": "B1g", "relative_intensity": null, "raman_active": true, "kinetic_energy": "O 80%"}, {"frequency_cm-1": 328, "symmetry": "B1g", "relative_intensity": null, "raman_active": true, "kinetic_energy": "O 83%", "motion": "shifts BO₃ groups"}, {"frequency_cm-1": 332, "symmetry": "B1u (∥ c)", "relative_intensity": 4, "raman_active": false, "kinetic_energy": "O 54%, Mg 40%", "motion": "stretches Mg–O"}, {"frequency_cm-1": 334, "symmetry": "Au", "relative_intensity": null, "raman_active": false, "kinetic_energy": "O 51%, Mg 45%", "motion": "stretches Mg–O"}, {"frequency_cm-1": 341, "symmetry": "B2u (∥ b)", "relative_intensity": 17, "raman_active": false, "kinetic_energy": "O 49%, Mg 45%"}, {"frequency_cm-1": 346, "symmetry": "B3u (∥ a)", "relative_intensity": 3, "raman_active": false, "kinetic_energy": "Mg 50%, O 46%"}, {"frequency_cm-1": 347, "symmetry": "B2g", "relative_intensity": null, "raman_active": true, "kinetic_energy": "Mg 53%, O 41%", "motion": "stretches Mg–O"}, {"frequency_cm-1": 347, "symmetry": "B1u (∥ c)", "relative_intensity": 28, "raman_active": false, "kinetic_energy": "Mg 48%, O 42%", "motion": "stretches Mg–O"}, {"frequency_cm-1": 358, "symmetry": "B3g", "relative_intensity": null, "raman_active": true, "kinetic_energy": "O 56%, Mg 44%", "motion": "stretches Mg–O"}, {"frequency_cm-1": 362, "symmetry": "Au", "relative_intensity": null, "raman_active": false, "kinetic_energy": "O 64%, Mg 34%", "motion": "stretches Mg–O"}, {"frequency_cm-1": 363, "symmetry": "Ag", "relative_intensity": null, "raman_active": true, "kinetic_energy": "O 70%, Mg 27%"}, {"frequency_cm-1": 368, "symmetry": "B2u (∥ b)", "relative_intensity": 8, "raman_active": false, "kinetic_energy": "Mg 61%, O 29%"}, {"frequency_cm-1": 369, "symmetry": "B3u (∥ a)", "relative_intensity": 0, "raman_active": false, "kinetic_energy": "O 56%, Mg 38%", "motion": "stretches Mg–O"}, {"frequency_cm-1": 373, "symmetry": "Ag", "relative_intensity": null, "raman_active": true, "kinetic_energy": "O 50%, Mg 47%", "motion": "stretches Mg–O"}, {"frequency_cm-1": 376, "symmetry": "B3u (∥ a)", "relative_intensity": 13, "raman_active": false, "kinetic_energy": "O 53%, Mg 41%"}, {"frequency_cm-1": 377, "symmetry": "B1g", "relative_intensity": null, "raman_active": true, "kinetic_energy": "Mg 65%, O 29%", "motion": "stretches Mg–O"}, {"frequency_cm-1": 380, "symmetry": "B2u (∥ b)", "relative_intensity": 4, "raman_active": false, "kinetic_energy": "Mg 62%, O 35%", "motion": "stretches Mg–O"}, {"frequency_cm-1": 384, "symmetry": "Au", "relative_intensity": null, "raman_active": false, "kinetic_energy": "Mg 56%, O 41%", "motion": "stretches Mg–O"}, {"frequency_cm-1": 385, "symmetry": "B1u (∥ c)", "relative_intensity": 7, "raman_active": false, "kinetic_energy": "Mg 55%, O 43%", "motion": "stretches Mg–O"}, {"frequency_cm-1": 386, "symmetry": "B1g", "relative_intensity": null, "raman_active": true, "kinetic_energy": "O 83%"}, {"frequency_cm-1": 389, "symmetry": "B1g", "relative_intensity": null, "raman_active": true, "kinetic_energy": "O 65%, Mg 25%"}, {"frequency_cm-1": 407, "symmetry": "B2u (∥ b)", "relative_intensity": 3, "raman_active": false, "kinetic_energy": "Mg 62%, O 29%", "motion": "stretches Mg–O"}, {"frequency_cm-1": 408, "symmetry": "B3u (∥ a)", "relative_intensity": 40, "raman_active": false, "kinetic_energy": "Mg 65%, O 33%", "motion": "stretches Mg–O"}, {"frequency_cm-1": 421, "symmetry": "Ag", "relative_intensity": null, "raman_active": true, "kinetic_energy": "O 70%, Mg 26%", "motion": "stretches Mg–O"}, {"frequency_cm-1": 432, "symmetry": "B2u (∥ b)", "relative_intensity": 9, "raman_active": false, "kinetic_energy": "Mg 67%, O 29%", "motion": "stretches Mg–O"}, {"frequency_cm-1": 433, "symmetry": "B3u (∥ a)", "relative_intensity": 21, "raman_active": false, "kinetic_energy": "Mg 57%, O 41%", "motion": "stretches Mg–O"}, {"frequency_cm-1": 452, "symmetry": "B2u (∥ b)", "relative_intensity": 3, "raman_active": false, "kinetic_energy": "Mg 56%, O 42%", "motion": "stretches Mg–O"}, {"frequency_cm-1": 455, "symmetry": "B3u (∥ a)", "relative_intensity": 6, "raman_active": false, "kinetic_energy": "Mg 55%, O 38%", "motion": "stretches Mg–O"}, {"frequency_cm-1": 470, "symmetry": "B3g", "relative_intensity": null, "raman_active": true, "kinetic_energy": "O 79%, Mn 21%", "motion": "stretches Mn–O"}, {"frequency_cm-1": 472, "symmetry": "B2g", "relative_intensity": null, "raman_active": true, "kinetic_energy": "O 80%, Mn 20%", "motion": "stretches Mn–O"}, {"frequency_cm-1": 480, "symmetry": "Au", "relative_intensity": null, "raman_active": false, "kinetic_energy": "O 78%, Mn 18%", "motion": "stretches Mn–O"}, {"frequency_cm-1": 481, "symmetry": "B1u (∥ c)", "relative_intensity": 99, "raman_active": false, "kinetic_energy": "O 78%, Mn 18%", "motion": "stretches Mn–O"}, {"frequency_cm-1": 481, "symmetry": "B2u (∥ b)", "relative_intensity": 20, "raman_active": false, "kinetic_energy": "O 74%, Mg 17%", "motion": "stretches Mg–O"}, {"frequency_cm-1": 483, "symmetry": "Ag", "relative_intensity": null, "raman_active": true, "kinetic_energy": "O 74%", "motion": "stretches Mg–O"}, {"frequency_cm-1": 532, "symmetry": "B3u (∥ a)", "relative_intensity": 4, "raman_active": false, "kinetic_energy": "O 52%, Mg 26%, Mn 22%"}, {"frequency_cm-1": 536, "symmetry": "B1g", "relative_intensity": null, "raman_active": true, "kinetic_energy": "O 59%, Mg 22%, Mn 15%", "motion": "stretches Mg–O"}, {"frequency_cm-1": 569, "symmetry": "B2u (∥ b)", "relative_intensity": 4, "raman_active": false, "kinetic_energy": "O 74%", "motion": "stretches Mn–O and Mg–O"}, {"frequency_cm-1": 577, "symmetry": "B3u (∥ a)", "relative_intensity": 10, "raman_active": false, "kinetic_energy": "O 73%", "motion": "stretches Mg–O and Mn–O"}, {"frequency_cm-1": 587, "symmetry": "Ag", "relative_intensity": null, "raman_active": true, "kinetic_energy": "O 91%", "motion": "stretches Mn–O and Mg–O"}, {"frequency_cm-1": 606, "symmetry": "Ag", "relative_intensity": null, "raman_active": true, "kinetic_energy": "O 82%", "motion": "stretches Mn–O and Mg–O"}, {"frequency_cm-1": 614, "symmetry": "B1g", "relative_intensity": null, "raman_active": true, "kinetic_energy": "O 89%", "motion": "stretches Mn–O and Mg–O"}, {"frequency_cm-1": 626, "symmetry": "B1g", "relative_intensity": null, "raman_active": true, "kinetic_energy": "O 82%", "motion": "bends BO₃ groups"}, {"frequency_cm-1": 627, "symmetry": "B2u (∥ b)", "relative_intensity": 1, "raman_active": false, "kinetic_energy": "O 89%", "motion": "bends BO₃ groups"}, {"frequency_cm-1": 630, "symmetry": "B3u (∥ a)", "relative_intensity": 2, "raman_active": false, "kinetic_energy": "O 87%", "motion": "bends BO₃ groups"}, {"frequency_cm-1": 640, "symmetry": "B3u (∥ a)", "relative_intensity": 0, "raman_active": false, "kinetic_energy": "O 88%", "motion": "bends BO₃ groups"}, {"frequency_cm-1": 644, "symmetry": "B1g", "relative_intensity": null, "raman_active": true, "kinetic_energy": "O 90%", "motion": "bends BO₃ groups"}, {"frequency_cm-1": 646, "symmetry": "Ag", "relative_intensity": null, "raman_active": true, "kinetic_energy": "O 85%", "motion": "bends BO₃ groups"}, {"frequency_cm-1": 659, "symmetry": "B2u (∥ b)", "relative_intensity": 1, "raman_active": false, "kinetic_energy": "O 86%", "motion": "bends BO₃ groups"}, {"frequency_cm-1": 662, "symmetry": "B3u (∥ a)", "relative_intensity": 3, "raman_active": false, "kinetic_energy": "O 88%", "motion": "stretches Mn–O and Mg–O"}, {"frequency_cm-1": 663, "symmetry": "B1g", "relative_intensity": null, "raman_active": true, "kinetic_energy": "O 86%", "motion": "stretches Mn–O and Mg–O"}, {"frequency_cm-1": 665, "symmetry": "Ag", "relative_intensity": null, "raman_active": true, "kinetic_energy": "O 92%", "motion": "stretches Mn–O"}, {"frequency_cm-1": 687, "symmetry": "B2u (∥ b)", "relative_intensity": 0, "raman_active": false, "kinetic_energy": "O 76%, Mg 19%", "motion": "stretches Mg–O and Mn–O"}, {"frequency_cm-1": 708, "symmetry": "B3g", "relative_intensity": null, "raman_active": true, "kinetic_energy": "B 78%, O 22%", "motion": "bends BO₃ groups"}, {"frequency_cm-1": 708, "symmetry": "Au", "relative_intensity": null, "raman_active": false, "kinetic_energy": "B 78%, O 22%", "motion": "bends BO₃ groups"}, {"frequency_cm-1": 709, "symmetry": "B2g", "relative_intensity": null, "raman_active": true, "kinetic_energy": "B 78%, O 22%", "motion": "bends BO₃ groups"}, {"frequency_cm-1": 709, "symmetry": "B1u (∥ c)", "relative_intensity": 19, "raman_active": false, "kinetic_energy": "B 77%, O 23%", "motion": "bends BO₃ groups"}, {"frequency_cm-1": 952, "symmetry": "B1g", "relative_intensity": null, "raman_active": true, "kinetic_energy": "O 98%", "motion": "stretches B–O symmetrically"}, {"frequency_cm-1": 953, "symmetry": "Ag", "relative_intensity": null, "raman_active": true, "kinetic_energy": "O 100%", "motion": "stretches B–O symmetrically"}, {"frequency_cm-1": 955, "symmetry": "B2u (∥ b)", "relative_intensity": 0, "raman_active": false, "kinetic_energy": "O 97%", "motion": "stretches B–O symmetrically"}, {"frequency_cm-1": 957, "symmetry": "B3u (∥ a)", "relative_intensity": 0, "raman_active": false, "kinetic_energy": "O 99%", "motion": "stretches B–O symmetrically"}, {"frequency_cm-1": 1247, "symmetry": "Ag", "relative_intensity": null, "raman_active": true, "kinetic_energy": "B 76%, O 24%", "motion": "stretches B–O antisymmetrically"}, {"frequency_cm-1": 1250, "symmetry": "B3u (∥ a)", "relative_intensity": 69, "raman_active": false, "kinetic_energy": "B 76%, O 24%", "motion": "stretches B–O antisymmetrically"}, {"frequency_cm-1": 1262, "symmetry": "B2u (∥ b)", "relative_intensity": 100, "raman_active": false, "kinetic_energy": "B 76%, O 24%", "motion": "stretches B–O antisymmetrically"}, {"frequency_cm-1": 1300, "symmetry": "B2u (∥ b)", "relative_intensity": 5, "raman_active": false, "kinetic_energy": "B 72%, O 28%", "motion": "stretches B–O antisymmetrically"}, {"frequency_cm-1": 1312, "symmetry": "Ag", "relative_intensity": null, "raman_active": true, "kinetic_energy": "B 73%, O 27%", "motion": "stretches B–O antisymmetrically"}, {"frequency_cm-1": 1317, "symmetry": "B1g", "relative_intensity": null, "raman_active": true, "kinetic_energy": "B 72%, O 28%", "motion": "stretches B–O antisymmetrically"}, {"frequency_cm-1": 1333, "symmetry": "B3u (∥ a)", "relative_intensity": 11, "raman_active": false, "kinetic_energy": "B 72%, O 27%", "motion": "stretches B–O antisymmetrically"}, {"frequency_cm-1": 1350, "symmetry": "B1g", "relative_intensity": null, "raman_active": true, "kinetic_energy": "B 71%, O 28%", "motion": "stretches B–O antisymmetrically"}]}, "ground_state": {"method": "r²SCAN+U", "program": "dft", "energy_above_hull_meV_per_atom": 0, "magnetic_order": "antiferromagnetic"}, "notes_on_the_results": {"notes": ["The second strongest line, at 481 cm⁻¹, is 99% as strong as the strongest, so a small error could make them change places.", "The Born charges, as means over directions and each element's atoms, are 2.17 for Mg, 3.05 for Mn, 2.13 for B and −1.90 for O. A line's dipole needn't follow from the mean Born charges, since their principal values run from 1.80 to 2.71 for Mg, from 1.86 to 4.60 for Mn, from 0.86 to 2.95 for B and from −2.94 to −1.29 for O."]}, "run_times": {"this_property": ["r²SCAN+U finite-difference Γ-point phonons with their ground state (72 atoms, 36 k-points, spin-polarised): 2.1 h on 16 vCPUs (Intel Xeon).", "r²SCAN+U single point with Berry-phase polarisation, 37 runs (72 atoms, 84 k-points, spin-polarised): 78 s to 9.6 min each on 16 vCPUs, summing to 2.8 h.", "HSE06 single point (72 atoms, 12 k-points, spin-polarised): 22 min on 16 vCPUs (Intel Xeon).", "HSE06 DFPT permittivity and Born charges with their ground state (72 atoms, 12 k-points, further k-points of its own for the field's response, spin-polarised): 22 min on 32 vCPUs (Intel Xeon).", "Together these used 97 vCPU-hours."]}}